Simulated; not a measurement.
{"formula": "CoMnTe", "space_group": "F-43m", "property": "band gap", "method": {"name": "HSE06, without phonons or spin–orbit coupling", "program": "dft", "known_error": "In our tests HSE06 left no gap in two magnets that are measured to have one of about 1 eV or more."}, "notes": ["The calculation keeps the crystal's symmetry, so it could miss a gap that needs orbitals or charges to order, or atoms to pair.", "The remaining notes are on the crystal's structure and ground state.", "r²SCAN can give a metal moments that are too large, or that the real one lacks, and can choose the wrong order.", "r²SCAN's large moments on Mn made several metals' volumes over 5% too large in our tests.", "r²SCAN puts the magnetic metals Cr, Fe and Co too low in energy beside many of their compounds, so this crystal's energy above the hull may be too high."], "values": {"band_gap_eV": 0.0}, "structure": {"cell": {"a": 5.845}, "sites": [["Co", "4a", 0, 0, 0], ["Mn", "4c", 0.25, 0.25, 0.25], ["Te", "4d", 0.75, 0.75, 0.75]], "relaxed_in": "r²SCAN", "starting_structure": "a calculated one from the Materials Project"}, "ground_state": {"method": "r²SCAN", "program": "dft", "energy_above_hull_meV_per_atom": 257, "band_gap_eV": 0.0, "band_gap_with_spin_orbit_eV": 0.0, "magnetic_order": "ferromagnetic"}, "notes_on_the_results": {"notes": ["It isn't counted as a half-metal in HSE06: the minority spin has a gap of 1.12 eV, but the Fermi level lies at or beyond its lower edge."]}, "run_times": {"this_property": ["HSE06 single point with band energies, 2 runs (3 atoms, 7×7×7 k-mesh, bands at 6 k-points, spin-polarised): 20 to 21 s each on 16 vCPUs (AMD EPYC).", "PBEsol+U single point, 5 runs (3 atoms, 4×4×4 k-mesh, spin-polarised): 4 to 8 s each on 4 vCPUs (AMD EPYC), summing to 30 s.", "PBEsol+U search for the lowest filling of the orbitals (3 atoms, 4×4×4 k-mesh, spin-polarised, light settings): 8 s on 4 vCPUs (AMD EPYC).", "Together these used 13 vCPU-minutes."]}}